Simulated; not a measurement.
{"series": "CH3C(CH2)CH2* → tmm* + H* (tmm is trimethylenemethane, C4H6), on the clean faces of conductors", "what_changes": "the face", "about": "These values are gathered from the members' own records, and the series may have further members that aren't given here. A pair of members is compared in the methods that have both. The methods disagree on it if two put it in opposite orders, each by more than any stated margin, and it's otherwise too close to tell if one is within that margin. Signs are counted likewise. A percentage is null where the mean size is within the margin. Agreement between methods doesn't show that they're right.", "quantities": [{"quantity": "the reaction's energy, in eV", "methods_and_checks": ["Plane-wave PAW DFT. rev-vdW-DF2 made the structures and vibrations, from starts that learned potentials proposed, and r²SCAN+rVV10, optB88-vdW and RPBE are single points on those structures. optB88-vdW is close kin to rev-vdW-DF2, so their agreement shows little, and RPBE has no dispersion, so it binds large fragments too weakly. A star marks what is adsorbed. Each fragment is alone in its cell on a clean face, where a film that grows is crowded and rough. Energies are electronic, with no zero-point energy unless they say so. Against 9 binding energies of H, O and small molecules on Ru, Rh and Ir, derived from measurements, the mean absolute error was 0.33 eV (29% of the mean size) in rev-vdW-DF2, 0.49 (43%) in r²SCAN+rVV10, 0.33 (29%) in optB88-vdW and 0.29 (25%) in RPBE. In rev-vdW-DF2, all of them were too strong. RPBE's error is mostly that of NH₃ and two alkanes, which it binds too weakly or not at all. In rev-vdW-DF2, 7 differences between them of over 0.2 eV (0.61 on average) were 25% off, and 100% had the right sign. So rev-vdW-DF2 missed our pass mark (0.2 eV and 25%, with differences under 50% off and 85% right in sign). Trends between faces are barely tested. No measured case had a halogen, a precursor or a large ligand, or was on Mo or a compound."], "members": [{"member": "CsCl-type RuSi(110)", "rev-vdW-DF2": 0.44, "r²SCAN+rVV10": 0.48, "optB88-vdW": 0.41, "RPBE": 0.56}, {"member": "Cu(111)", "rev-vdW-DF2": 0.38, "r²SCAN+rVV10": 0.23, "optB88-vdW": 0.45, "RPBE": 0.57}, {"member": "HfN(100)", "rev-vdW-DF2": -0.09, "r²SCAN+rVV10": -0.41, "optB88-vdW": -0.24, "RPBE": -0.13}, {"member": "Mo(111)", "rev-vdW-DF2": -0.43, "r²SCAN+rVV10": -0.5, "optB88-vdW": -0.43, "RPBE": -0.39}, {"member": "NiAl(100)", "rev-vdW-DF2": -0.64, "r²SCAN+rVV10": -0.78, "optB88-vdW": -0.65, "RPBE": -0.55}, {"member": "Ni₂Al₃(10-11)", "rev-vdW-DF2": -0.52, "r²SCAN+rVV10": -0.67, "optB88-vdW": -0.54, "RPBE": -0.46}, {"member": "Ru(0001)", "rev-vdW-DF2": -0.48, "r²SCAN+rVV10": -0.5, "optB88-vdW": -0.55, "RPBE": -0.44}, {"member": "Ru(10-11)", "rev-vdW-DF2": -0.4, "r²SCAN+rVV10": -0.44, "optB88-vdW": -0.42, "RPBE": -0.19}, {"member": "Ru(10-15)", "rev-vdW-DF2": -0.27, "r²SCAN+rVV10": -0.31, "optB88-vdW": -0.25, "RPBE": -0.06}, {"member": "RuAl(100)", "rev-vdW-DF2": -0.06, "r²SCAN+rVV10": 0.15, "optB88-vdW": -0.15, "RPBE": -0.03}, {"member": "RuAl(110)", "rev-vdW-DF2": -0.12, "r²SCAN+rVV10": -0.21, "optB88-vdW": -0.08, "RPBE": 0.02}, {"member": "tetragonal MoSi₂(112)", "rev-vdW-DF2": -0.18, "r²SCAN+rVV10": -0.25, "optB88-vdW": -0.25, "RPBE": -0.27}, {"member": "tetragonal WSi₂(112)", "rev-vdW-DF2": -0.21, "r²SCAN+rVV10": -0.31, "optB88-vdW": -0.27, "RPBE": -0.29}, {"member": "β-Mo₂N(001)", "note": "tmm* had the program's warning on its electronic state: density in vacuum.", "rev-vdW-DF2": -0.58, "r²SCAN+rVV10": -0.53, "optB88-vdW": -0.45, "RPBE": -0.26}, {"member": "ε-TaN(10-11)", "rev-vdW-DF2": -0.83, "r²SCAN+rVV10": -0.91, "optB88-vdW": -0.86, "RPBE": -0.74}, {"member": "η₂-CuAl(001)", "rev-vdW-DF2": -0.26, "r²SCAN+rVV10": -0.19, "optB88-vdW": -0.36, "RPBE": -0.14}, {"member": "θ-CuAl₂(001)", "rev-vdW-DF2": -0.2, "r²SCAN+rVV10": -0.27, "optB88-vdW": -0.24, "RPBE": -0.19}], "agreement": {"margin": 0.05, "all methods but RPBE": {"on_each_member's_sign": {"agree": 16, "disagree": 1}, "on_each_pair's_order": {"agree": 107, "disagree": 12, "too_close_to_tell": 17}}, "all methods": {"on_each_member's_sign": {"agree": 15, "disagree": 1, "too_close_to_tell": 1}, "on_each_pair's_order": {"agree": 100, "disagree": 18, "too_close_to_tell": 18}}, "r²SCAN+rVV10 against rev-vdW-DF2": {"on_each_member's_sign": {"agree": 16, "disagree": 1}, "on_each_pair's_order": {"agree": 111, "disagree": 8, "too_close_to_tell": 17}, "mean_difference": -0.0571, "mean_absolute_difference_as_percent_of_the_mean_size": 28.1, "mean_absolute_difference_in_changes_between_members_as_percent_of_their_mean_size": 33.4}, "optB88-vdW against rev-vdW-DF2": {"on_each_member's_sign": {"agree": 17, "disagree": 0}, "on_each_pair's_order": {"agree": 113, "disagree": 3, "too_close_to_tell": 20}, "mean_difference": -0.0253, "mean_absolute_difference_as_percent_of_the_mean_size": 15.6, "mean_absolute_difference_in_changes_between_members_as_percent_of_their_mean_size": 20.4}, "RPBE against rev-vdW-DF2": {"on_each_member's_sign": {"agree": 15, "disagree": 0, "too_close_to_tell": 2}, "on_each_pair's_order": {"agree": 107, "disagree": 10, "too_close_to_tell": 19}, "mean_difference": 0.0859, "mean_absolute_difference_as_percent_of_the_mean_size": 30.9, "mean_absolute_difference_in_changes_between_members_as_percent_of_their_mean_size": 34.0}}}, {"quantity": "the barrier, as the rise from the reactants to the highest of them, the top and the products, in eV", "methods_and_checks": ["Plane-wave PAW DFT. rev-vdW-DF2 made the structures and vibrations, from starts that learned potentials proposed, and r²SCAN+rVV10, optB88-vdW and RPBE are single points on those structures. optB88-vdW is close kin to rev-vdW-DF2, so their agreement shows little, and RPBE has no dispersion, so it binds large fragments too weakly. A star marks what is adsorbed. Each fragment is alone in its cell on a clean face, where a film that grows is crowded and rough. Energies are electronic, with no zero-point energy unless they say so. Against 15 barriers of small molecules on Ru, Rh, Ir and NiAl, derived from measurements (three are those of functionals that match molecular beams, one of them RPBE), the mean absolute error was 0.41 eV (46% of the mean size) in rev-vdW-DF2, 0.50 (55%) in r²SCAN+rVV10, 0.35 (39%) in optB88-vdW and 0.16 (18%) in RPBE. On average rev-vdW-DF2 put the 7 from the gas 0.56 eV (77%) too low, the 5 splittings on the surface 0.29 eV (31%) too low and the 3 recombinations 0.28 eV (22%) too high. In rev-vdW-DF2, 29 differences between them of over 0.2 eV (0.87 on average) were 58% off, and 86% had the right sign. So rev-vdW-DF2 missed our pass mark (0.2 eV and 25%, with differences under 50% off and 85% right in sign). RPBE met it. Trends between faces are barely tested. No measured case had a halogen, a precursor or a large ligand, or was on Mo or a silicide."], "members": [{"member": "CsCl-type RuSi(110)", "rev-vdW-DF2": 1.1, "r²SCAN+rVV10": 1.15, "optB88-vdW": 1.09, "RPBE": 1.21}, {"member": "Cu(111)", "rev-vdW-DF2": 1.05, "r²SCAN+rVV10": 0.98, "optB88-vdW": 1.16, "RPBE": 1.25}, {"member": "HfN(100)", "rev-vdW-DF2": 1.32, "r²SCAN+rVV10": 1.25, "optB88-vdW": 1.27, "RPBE": 1.31}, {"member": "Mo(111)", "rev-vdW-DF2": 0.34, "r²SCAN+rVV10": 0.36, "optB88-vdW": 0.42, "RPBE": 0.46}, {"member": "NiAl(100)", "rev-vdW-DF2": 0.82, "r²SCAN+rVV10": 0.86, "optB88-vdW": 0.82, "RPBE": 0.81}, {"member": "Ni₂Al₃(10-11)", "rev-vdW-DF2": 0.91, "r²SCAN+rVV10": 0.94, "optB88-vdW": 0.91, "RPBE": 0.94}, {"member": "Ru(0001)", "rev-vdW-DF2": 0.35, "r²SCAN+rVV10": 0.38, "optB88-vdW": 0.3, "RPBE": 0.35}, {"member": "Ru(10-11)", "rev-vdW-DF2": 0.42, "r²SCAN+rVV10": 0.47, "optB88-vdW": 0.41, "RPBE": 0.56}, {"member": "Ru(10-15)", "rev-vdW-DF2": 0.47, "r²SCAN+rVV10": 0.49, "optB88-vdW": 0.52, "RPBE": 0.6}, {"member": "RuAl(100)", "rev-vdW-DF2": 0.94, "r²SCAN+rVV10": 0.97, "optB88-vdW": 0.99, "RPBE": 1.1}, {"member": "RuAl(110)", "note": "The top has a second imaginary mode, of 135i cm⁻¹, so a lower structure may lie near.", "rev-vdW-DF2": 0.6, "r²SCAN+rVV10": 0.62, "optB88-vdW": 0.66, "RPBE": 0.7}, {"member": "tetragonal MoSi₂(112)", "rev-vdW-DF2": 0.92, "r²SCAN+rVV10": 0.96, "optB88-vdW": 0.85, "RPBE": 0.86}, {"member": "tetragonal WSi₂(112)", "rev-vdW-DF2": 1.02, "r²SCAN+rVV10": 1.07, "optB88-vdW": 0.95, "RPBE": 0.97}, {"member": "β-Mo₂N(001)", "note": "tmm* had the program's warning on its electronic state: density in vacuum.", "rev-vdW-DF2": 0.27, "r²SCAN+rVV10": 0.35, "optB88-vdW": 0.4, "RPBE": 0.57}, {"member": "ε-TaN(10-11)", "rev-vdW-DF2": 0.62, "r²SCAN+rVV10": 0.66, "optB88-vdW": 0.64, "RPBE": 0.67}, {"member": "η₂-CuAl(001)", "rev-vdW-DF2": 0.9, "r²SCAN+rVV10": 0.97, "optB88-vdW": 0.89, "RPBE": 1.0}, {"member": "θ-CuAl₂(001)", "rev-vdW-DF2": 1.03, "r²SCAN+rVV10": 1.14, "optB88-vdW": 1.03, "RPBE": 0.96}], "agreement": {"margin": 0.05, "all methods but RPBE": {"on_each_member's_sign": {"agree": 17, "disagree": 0}, "on_each_pair's_order": {"agree": 110, "disagree": 4, "too_close_to_tell": 22}}, "all methods": {"on_each_member's_sign": {"agree": 17, "disagree": 0}, "on_each_pair's_order": {"agree": 106, "disagree": 7, "too_close_to_tell": 23}}, "r²SCAN+rVV10 against rev-vdW-DF2": {"on_each_member's_sign": {"agree": 17, "disagree": 0}, "on_each_pair's_order": {"agree": 116, "disagree": 0, "too_close_to_tell": 20}, "mean_difference": 0.0318, "mean_absolute_difference_as_percent_of_the_mean_size": 6.3, "mean_absolute_difference_in_changes_between_members_as_percent_of_their_mean_size": 12.7}, "optB88-vdW against rev-vdW-DF2": {"on_each_member's_sign": {"agree": 17, "disagree": 0}, "on_each_pair's_order": {"agree": 115, "disagree": 1, "too_close_to_tell": 20}, "mean_difference": 0.0135, "mean_absolute_difference_as_percent_of_the_mean_size": 5.9, "mean_absolute_difference_in_changes_between_members_as_percent_of_their_mean_size": 18.8}, "RPBE against rev-vdW-DF2": {"on_each_member's_sign": {"agree": 17, "disagree": 0}, "on_each_pair's_order": {"agree": 112, "disagree": 4, "too_close_to_tell": 20}, "mean_difference": 0.0729, "mean_absolute_difference_as_percent_of_the_mean_size": 12.5, "mean_absolute_difference_in_changes_between_members_as_percent_of_their_mean_size": 31.8}}}]}